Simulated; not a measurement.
{"fragment": "H2O", "formula": "H2O", "face": "Ir(100)", "about": "Part of a network of reactions for the thermal atomic layer deposition of Ir on itself. The slab was cut from the crystal at rev-vdW-DF2's lattice (a = 3.859 Å), and is 7.7 Å thick, with its lowest 60% of atoms held. In rev-vdW-DF2 its surface energy is 22% above that of the lowest face that was tried, (111). In rev-vdW-DF2's tests of this slab with Cl, CO and an adatom, a finer k-mesh than the energies' moved an energy of adsorption by up to 0.009 eV (0.5%), a wider cell (where the site was the same) by 0.02 eV (0.9%), and more held layers by 0.06 eV (3.3%), where the percentages are of those energies' mean size. This face is as it was cut. A real clean Ir(100) takes on a denser, nearly hexagonal top layer, which many adsorbates undo, and which wasn't calculated.", "method": "Plane-wave PAW DFT. rev-vdW-DF2 made the structures and vibrations, from starts that learned potentials proposed, and r²SCAN+rVV10, optB88-vdW and RPBE are single points on those structures. optB88-vdW is close kin to rev-vdW-DF2, so their agreement shows little, and RPBE has no dispersion, so it binds large fragments too weakly. A star marks what is adsorbed. Each fragment is alone in its cell on a clean face, where a film that grows is crowded and rough. Energies are electronic, with no zero-point energy unless they say so. The slab is Ir80, with its lowest 48 atoms held, in a cell of 1.19 nm² by 22.5 Å, with a dipole correction. Its k-mesh is 2×2 shifted for structures and 3×3 shifted for energies, which are extrapolated from a Gaussian smearing of 0.2 eV. Each energy had a search for lower electronic states. rev-vdW-DF2's also tested for a magnet, and the other methods have spin only where it found one. Free molecules and solids were relaxed in rev-vdW-DF2 too, in cells and meshes of their own, and each method has one cutoff for them and the slab. Atoms count as bonded within 1.22 times the sum of their covalent radii plus 0.1 Å, and hollows of different stacking aren't told apart. Wavenumbers are with the slab held still, so by the reduced mass the stretch of a bond to one of its atoms is too low, by up to about half where that atom is much the lighter.", "search": "The learned potential PET-MAD relaxed 32 starts, which were made by docking it at random sites. It then tried 16 changes to the lowest. Another learned potential relaxed 96 more starts. DFT relaxed 3 of the proposed structures.", "known_errors": ["Against 9 binding energies of H, O and small molecules on Ru, Rh and Ir, derived from measurements, the mean absolute error was 0.33 eV (29% of the mean size) in rev-vdW-DF2, 0.49 (43%) in r²SCAN+rVV10, 0.33 (29%) in optB88-vdW and 0.29 (25%) in RPBE. In rev-vdW-DF2, all of them were too strong. RPBE's error is mostly that of NH₃ and two alkanes, which it binds too weakly or not at all. In rev-vdW-DF2, 7 differences between them of over 0.2 eV (0.61 on average) were 25% off, and 100% had the right sign. So rev-vdW-DF2 missed our pass mark (0.2 eV and 25%, with differences under 50% off and 85% right in sign). Trends between faces are barely tested. No measured case had a halogen, a precursor or a large ligand, or was on Mo or a compound.", "A random 75 early fragments were searched again, about three times as hard and from another seed. In rev-vdW-DF2 that found a state over 0.1 eV lower (3% of a mean formation energy) in 6 of them, by at most 0.8 eV. The larger ones among them had had about 50 to 65 starts on PET-MAD, where later ones have 112."], "adsorption_energy_eV": {"reaction": "H2O(g) → H2O*", "rev-vdW-DF2": -0.56, "r²SCAN+rVV10": -0.72, "optB88-vdW": -0.56, "RPBE": -0.14, "range": "0.58 eV, 117% of their mean size (0.16 eV without RPBE)", "signs": "agree"}, "desorption": {"about": "Whole, by detailed balance with an ideal gas, assuming that every collision sticks with no barrier, on 15 sites a nm². It may react sooner. The adsorbate's atoms vibrate harmonically on a rigid slab, with imaginary modes and those under 50 cm⁻¹ raised to that, which understates the entropy of what is loosely bound.", "°C": [200, 300, 400], "rev-vdW-DF2_zero_point_change_on_adsorbing_eV": 0.08, "free_energy_of_adsorption_at_10_Pa_eV": {"rev-vdW-DF2": [0.49, 0.69, 0.9], "r²SCAN+rVV10": [0.33, 0.54, 0.74], "optB88-vdW": [0.49, 0.69, 0.9]}, "log10_rate_constant_per_s": {"rev-vdW-DF2": [9.5, 10.3, 10.9], "r²SCAN+rVV10": [7.8, 9.0, 9.7], "optB88-vdW": [9.5, 10.3, 10.9], "range": [1.7, 1.3, 1.2]}, "unbound_at_this_structure_or_too_weakly_bound_for_a_rate_in": ["RPBE"]}, "in_rev-vdW-DF2": {"bonded": "O to 1 Ir", "bonds_to_the_slab_Å": {"O1–Ir(s)": [2.27]}, "own_bonds_Å": {"O1–H2": 0.98, "O1–H3": 0.98}, "bader_charge_e": 0.1, "bader_charges_e": {"O1": -1.06, "H2": 0.58, "H3": 0.58}, "work_function_eV": {"clean": 5.81, "with_it": 5.29}, "d_band_centre_of_the_bonded_atoms_when_clean_eV": -2.02, "largest_move_of_a_slab_atom_Å": 0.07, "wavenumbers_cm-1": "44 80 87 246 579 616 1541 3526 3618", "structure_Å": "O1 0.00 0.00 2.33; H2 0.76 -0.60 2.49; H3 -0.80 -0.54 2.49; Ir(s) 0.01 0.23 0.07"}, "run_times": ["a search for a fragment's poses with the learned potential PET-MAD (83 atoms): 185 s on 16 vCPUs (Intel Xeon).", "relaxations with a learned potential, and not DFT (83 atoms): 4 s on one shared H100.", "rev-vdW-DF2 relaxation of a slab, 4 runs (80 to 83 atoms): 58 to 348 s each on 16 vCPUs (AMD EPYC, Intel Xeon).", "rev-vdW-DF2 single point on a slab, with a search for lower electronic states, 3 runs (80 to 83 atoms): 42 to 460 s each on 16 vCPUs (AMD EPYC).", "r²SCAN+rVV10 single point on a slab, with a search for lower electronic states, 2 runs (80 to 83 atoms): 184 to 303 s each on 16 vCPUs (AMD EPYC).", "optB88-vdW single point on a slab, with a search for lower electronic states, 2 runs (80 to 83 atoms): 99 to 160 s each on 16 vCPUs (Intel Xeon).", "RPBE single point on a slab, with a search for lower electronic states, 2 runs (80 to 83 atoms): 84 to 151 s each on 16 vCPUs (Intel Xeon).", "rev-vdW-DF2 force constants of an adsorbate by finite differences in the DFT code (83 atoms): 469 s on 16 vCPUs (Intel Xeon)."]}